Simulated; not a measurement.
{"series": "Impurities in place of O at interface 1, in a stack of amorphous HfO₂ and amorphous SiO₂ between TiN(001) electrodes with 1.7 more O per nm², by the element", "what_changes": "the element", "about": "These values are gathered from the members' own records, and the series may have further members that aren't given here. A pair of members is compared in the methods that have both. The methods disagree on it if two put it in opposite orders, each by more than any stated margin, and it's otherwise too close to tell if one is within that margin. Signs are counted likewise. A percentage is null where the mean size is within the margin. Agreement between methods doesn't show that they're right.", "quantities": [{"quantity": "the formation energy at the electrode's Fermi level, with atoms from their elements, in eV", "methods_and_checks": ["Plane-wave PAW DFT, with waves that fade out about a cutoff of 510 eV and end at 561, a shifted 2×2×1 k-mesh and 0.2 eV of Gaussian smearing, extrapolated to none. The meta-GGA r²SCAN relaxed all the atoms, and so did the screened hybrid HSE06 for a defect that was put over 3.5 Å into the oxide. The other values, with the meta-GGA LAK's and the GGA PBEsol's, are single points on r²SCAN's structures. Each functional's last run had a search for lower electronic states, and a free spin unless a note says otherwise. A hybrid gives the oxide the widest gap of these, and is the least suited to the metal. Against 10 measured barriers for electrons, in stacks with stoichiometric interfaces, HSE06 was 1.34 eV off on average (42% of their size), mostly too low. That failed our check, as it did no better between like cases than predicting no change. Against 8 measured barriers for electrons, in stacks with oxidised interfaces, HSE06 was 0.80 eV off on average (25% of their size), mostly too low. That failed our check, as it did no better between like cases than predicting no change. A defect's shift of the barrier had the measured sign in 9 of 9 cases in HSE06, as a median over sites, though 7 of those medians were under 0.1 eV. No formation energy or size of a shift was checked. The cell is neutral, so any charge on the defect comes from the electrodes, whose Fermi level sets it. Every value is for this cell's 8.6 × 10¹³ defects per cm², with no correction to a lone defect. Inside the oxide that density favours smaller charges, lowers a positive defect's levels and raises a negative one's. No value has vibrations or temperature. The clean stack has fields of its own, which a charged defect feels: its bands fall towards the boundary between the oxides from both sides, by about 1.2 eV through the SiO₂. The site lies 2.1 Å from the electrode's outer plane at interface 1, where O181 had two Hf and one Ti."], "members": [{"member": "C", "note": "In r²SCAN the bonding also changed over 5 Å from the defect (Hf200–O202, O192–Hf204 and O203–Hf227), which is particular to this model, and the bands' shifts include that dipole.", "HSE06": 6.97, "LAK": 7.11, "r²SCAN": 7.07, "PBEsol": 7.22}, {"member": "Cl", "note": "In r²SCAN the bonding also changed over 5 Å from the defect (8 bonds), which is particular to this model, and the bands' shifts include that dipole. Atoms there moved by up to 0.8 Å, so in another cell the energy could differ by half an eV or more.", "HSE06": 4.63, "LAK": 4.88, "r²SCAN": 4.67, "PBEsol": 4.28}, {"member": "F", "HSE06": 0.38, "LAK": 0.4, "r²SCAN": 0.37, "PBEsol": 0.31}, {"member": "H", "HSE06": 5.03, "LAK": 5.31, "r²SCAN": 5.22, "PBEsol": 4.8}, {"member": "N", "HSE06": 3.33, "LAK": 3.39, "r²SCAN": 3.37, "PBEsol": 3.38}], "agreement": {"margin": 0.05, "all methods": {"on_each_member's_sign": {"agree": 5, "disagree": 0}, "on_each_pair's_order": {"agree": 10, "disagree": 0}}, "LAK against HSE06": {"on_each_member's_sign": {"agree": 5, "disagree": 0}, "on_each_pair's_order": {"agree": 10, "disagree": 0}, "mean_difference": 0.15, "mean_absolute_difference_as_percent_of_the_mean_size": 3.7, "mean_absolute_difference_in_changes_between_members_as_percent_of_their_mean_size": 4.8}, "r²SCAN against HSE06": {"on_each_member's_sign": {"agree": 5, "disagree": 0}, "on_each_pair's_order": {"agree": 10, "disagree": 0}, "mean_difference": 0.072, "mean_absolute_difference_as_percent_of_the_mean_size": 1.9, "mean_absolute_difference_in_changes_between_members_as_percent_of_their_mean_size": 3.1}, "PBEsol against HSE06": {"on_each_member's_sign": {"agree": 5, "disagree": 0}, "on_each_pair's_order": {"agree": 10, "disagree": 0}, "mean_difference": -0.07, "mean_absolute_difference_as_percent_of_the_mean_size": 4.7, "mean_absolute_difference_in_changes_between_members_as_percent_of_their_mean_size": 9.9}}}, {"quantity": "the shift of the electron barrier at the nearer interface, in eV", "methods_and_checks": ["Plane-wave PAW DFT, with waves that fade out about a cutoff of 510 eV and end at 561, a shifted 2×2×1 k-mesh and 0.2 eV of Gaussian smearing, extrapolated to none. The meta-GGA r²SCAN relaxed all the atoms, and so did the screened hybrid HSE06 for a defect that was put over 3.5 Å into the oxide. The other values, with the meta-GGA LAK's and the GGA PBEsol's, are single points on r²SCAN's structures. Each functional's last run had a search for lower electronic states, and a free spin unless a note says otherwise. A hybrid gives the oxide the widest gap of these, and is the least suited to the metal. Against 10 measured barriers for electrons, in stacks with stoichiometric interfaces, HSE06 was 1.34 eV off on average (42% of their size), mostly too low. That failed our check, as it did no better between like cases than predicting no change. Against 8 measured barriers for electrons, in stacks with oxidised interfaces, HSE06 was 0.80 eV off on average (25% of their size), mostly too low. That failed our check, as it did no better between like cases than predicting no change. A defect's shift of the barrier had the measured sign in 9 of 9 cases in HSE06, as a median over sites, though 7 of those medians were under 0.1 eV. No formation energy or size of a shift was checked. The cell is neutral, so any charge on the defect comes from the electrodes, whose Fermi level sets it. Every value is for this cell's 8.6 × 10¹³ defects per cm², with no correction to a lone defect. Inside the oxide that density favours smaller charges, lowers a positive defect's levels and raises a negative one's. No value has vibrations or temperature. The clean stack has fields of its own, which a charged defect feels: its bands fall towards the boundary between the oxides from both sides, by about 1.2 eV through the SiO₂. The site lies 2.1 Å from the electrode's outer plane at interface 1, where O181 had two Hf and one Ti."], "members": [{"member": "C", "note": "In r²SCAN the bonding also changed over 5 Å from the defect (Hf200–O202, O192–Hf204 and O203–Hf227), which is particular to this model, and the bands' shifts include that dipole.", "HSE06": 0.0, "LAK": 0.0, "r²SCAN": 0.0, "PBEsol": -0.01}, {"member": "Cl", "note": "In r²SCAN the bonding also changed over 5 Å from the defect (8 bonds), which is particular to this model, and the bands' shifts include that dipole. Atoms there moved by up to 0.8 Å, so in another cell the energy could differ by half an eV or more.", "HSE06": -0.29, "LAK": -0.29, "r²SCAN": -0.28, "PBEsol": -0.26}, {"member": "F", "HSE06": -0.17, "LAK": -0.17, "r²SCAN": -0.17, "PBEsol": -0.15}, {"member": "H", "HSE06": -0.13, "LAK": -0.13, "r²SCAN": -0.13, "PBEsol": -0.12}, {"member": "N", "HSE06": 0.05, "LAK": 0.05, "r²SCAN": 0.05, "PBEsol": 0.04}], "agreement": {"margin": 0.02, "all methods": {"on_each_member's_sign": {"agree": 4, "disagree": 0, "too_close_to_tell": 1}, "on_each_pair's_order": {"agree": 10, "disagree": 0}}, "LAK against HSE06": {"on_each_member's_sign": {"agree": 4, "disagree": 0, "too_close_to_tell": 1}, "on_each_pair's_order": {"agree": 10, "disagree": 0}, "mean_difference": 0.0, "mean_absolute_difference_as_percent_of_the_mean_size": 0.0, "mean_absolute_difference_in_changes_between_members_as_percent_of_their_mean_size": 0.0}, "r²SCAN against HSE06": {"on_each_member's_sign": {"agree": 4, "disagree": 0, "too_close_to_tell": 1}, "on_each_pair's_order": {"agree": 10, "disagree": 0}, "mean_difference": 0.002, "mean_absolute_difference_as_percent_of_the_mean_size": 1.6, "mean_absolute_difference_in_changes_between_members_as_percent_of_their_mean_size": 2.4}, "PBEsol against HSE06": {"on_each_member's_sign": {"agree": 4, "disagree": 0, "too_close_to_tell": 1}, "on_each_pair's_order": {"agree": 10, "disagree": 0}, "mean_difference": 0.008, "mean_absolute_difference_as_percent_of_the_mean_size": 12.5, "mean_absolute_difference_in_changes_between_members_as_percent_of_their_mean_size": 12.9}}}]}